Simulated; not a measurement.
{"formula": "TiNbIn2", "space_group": "P4/mmm", "property": "relaxed structure and formation energy", "method": {"name": "r²SCAN", "program": "dft", "known_error": "On alloys and other crystals with few anions or none in our tests, it missed measured formation enthalpies by 0.05 eV per atom and volumes by 1.5% on average. Its competing phases and elements may have used any of our builds. Put on one zero, their energies agreed within 0.13 meV per atom in nine of ten, but about one magnetic run in fifty ended in another state."}, "notes": ["A learned potential took the relaxation's first steps, and DFT finished it. No distortion of lower symmetry was looked for, except any that an order of spins or orbitals brings, so the crystal may be unstable against one.", "The hull is built from a list of measured and predicted phases of these elements, in the same method. Most of those were relaxed by a learned potential and then loosely by DFT, which in a few left the potential's cell as it was.", "In our tests the cohesive energies of 22 transition metals missed by 0.4 eV per atom on average, and a compound carries its elements' errors in proportion.", "The states at the Fermi level are averaged over about 0.1 eV.", "The formation energy is relative to ω-Ti (lower in r²SCAN than its usual form), bcc Nb and tetragonal In.", "Our list of phases has no other structure of this formula, so none was compared."], "caution": "Some of these results are doubtful; see the notes after them.", "values": {"formation_energy_eV_per_atom": -0.168, "energy_above_hull_meV_per_atom": 33, "cohesive_energy_eV_per_atom": 4.15, "band_gap_eV": 0.0, "states_at_fermi_level_per_eV_per_atom": 0.49, "unenhanced_sommerfeld_coefficient_mJ_per_K2_per_mol_of_atoms": 1.16, "density_g_per_cm3": 8.01, "volume_Å3_per_atom": 19.19, "magnetic_order": "antiferromagnetic", "kind_of_order_is_decided_in_this_method": false, "net_moment_μB_per_formula_unit": 0.0, "dimensions_of_bonding": 3, "is_polar": false, "nearest_neighbours_Å": {"In–In": 2.95, "Ti–Nb": 2.95}, "neighbours": {"Ti": "4 Nb at 2.95 Å and 8 In at 3.03 Å [cuboctahedron]", "Nb": "4 Ti at 2.95 Å and 8 In at 3.03 Å [cuboctahedron]", "In": "4 In at 2.95 Å, 4 Ti at 3.03 Å and 4 Nb at 3.03 Å [cuboctahedron]"}, "lowest_mixture_of_other_formulas": [{"formula": "Ti2In5", "space_group": "P4/mbm", "share_of_atoms": 0.477, "formation_energy_eV_per_atom": -0.251, "structure_is_from": "the Materials Project"}, {"formula": "TiNbIn", "space_group": "P6_3/mmc", "share_of_atoms": 0.341, "formation_energy_eV_per_atom": -0.193, "structure_is_by_analogy": true}, {"formula": "Nb3In", "space_group": "P4/mmm", "share_of_atoms": 0.182, "formation_energy_eV_per_atom": -0.085, "structure_is_from": "Alexandria"}], "energy_above_that_mixture_meV_per_atom": 33}, "structure": {"cell": {"a": 4.175, "c": 4.402}, "sites": [["Ti", "1a", 0, 0, 0], ["Nb", "1c", 0.5, 0.5, 0], ["In", "2e", 0, 0.5, 0.5]], "relaxed_in": "r²SCAN", "before_relaxation": {"source": "a calculated one from the Alexandria database", "space_group": "P4/mmm", "cell": {"a": 4.181, "c": 4.427}, "sites": [["Ti", "1a", 0, 0, 0], ["Nb", "1c", 0.5, 0.5, 0], ["In", "2e", 0, 0.5, 0.5]]}}, "notes_on_the_results": {"notes": ["The magnetic order is undecided, since the lowest states are too close to rank with confidence. Only some starts reach its moments, and DFT often gives such a metal moments that the real one lacks, so this one's may not be real."]}, "run_times": {"relaxation_and_ground_state": ["The learned potential PET-MAD, first guess at the structure, which DFT may not use (4 atoms): 11 s on 4 vCPUs (Intel Xeon).", "r²SCAN single point, 13 runs: from 5 s (4 atoms, 400 k-points, light settings) to 16 s (8 atoms, 216 k-points, spin-polarised, light settings) on 4 vCPUs (AMD EPYC), summing to 1.9 min.", "r²SCAN single point (8 atoms, 1,440 k-points, spin-polarised): 14 s on 16 vCPUs (Intel Xeon).", "r²SCAN relaxation, 2 runs (4 atoms, 490 k-points): 10 s (4 steps) and 11 s (5 steps) on 4 vCPUs (AMD EPYC).", "r²SCAN relaxation, 3 runs: from 7 s (4 atoms, 2,880 k-points, 4 steps) to 12 s (8 atoms, 294 k-points, spin-polarised, 5 steps) on 16 vCPUs (AMD EPYC), summing to 27 s.", "r²SCAN single point with band energies (8 atoms, 1,440 k-points, bands at 148 k-points, spin-polarised): 20 s on 16 vCPUs (AMD EPYC).", "Together these used 26 vCPU-minutes."]}}